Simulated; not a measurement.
{"formula": "Cu2HfSe3", "space_group": "C2/m", "property": "point defect", "of": {"defect": "interstitial H"}, "method": {"name": "HSE06 supercell at one k-point, with the atoms held where r²SCAN left them after a search in PBEsol, and corrected for its size", "program": "VASP 6.6.1, with our DFT code for the band gap and the permittivities, and pydefect 0.10.1 for the correction", "known_error": "Hydrogen's levels were 0.09 eV from measured ones on average in eight semiconductors."}, "notes": ["Charges from +1 to −1 were calculated, in a supercell of 48 atoms whose images lie 10.3 Å apart. There, at one mean-value k-point, away from Γ, VASP relaxed twelve defect structures with PBEsol, and then, with r²SCAN, the best at each charge that the defect held. A relaxation stops, often at its first step in the second functional, once it is predicted to gain under 4 meV more in the first or 8 meV in the second, and that gain is counted. One that runs out of steps may have up to 50 meV left. The size correction (after Kumagai and Oba) uses a static permittivity of 10 to 22 by axis.", "Only its likeliest places were calculated, so a lower one may have been missed. Only the nearest neighbours are listed, so longer bonds may be left out.", "The remaining notes are on the crystal's structure and ground state.", "r²SCAN puts Cu's and Ag's filled d levels too high, so such a compound's gap is typically 0.6 to 1.1 eV too narrow, and can close."], "values": {"host_band_gap_eV": 1.27, "stable_charges": [1, -1], "transition_levels": [{"charges": "+1/-1", "above_valence_band_eV": 0.92, "below_conduction_band_eV": 0.35}]}, "structure": {"cell": {"a": 19.151, "b": 3.855, "c": 6.842, "beta": 96.83}, "sites": [["Cu", "4i", 0.045, 0, 0.1596], ["Cu", "4i", 0.2906, 0, 0.5587], ["Hf", "4i", 0.3524, 0, 0.9525], ["Se", "4i", 0.0848, 0, 0.8328], ["Se", "4i", 0.2459, 0, 0.2153], ["Se", "4i", 0.4161, 0, 0.6451]], "relaxed_in": "r²SCAN", "starting_structure": "a calculated one, made by putting other elements into a structure from the Materials Project or the Crystallography Open Database and relaxing it with the learned potential PET-OMat"}, "ground_state": {"method": "r²SCAN", "program": "our DFT code", "energy_above_hull_meV_per_atom": 0, "magnetic_order": "none"}, "notes_on_the_results": {"notes": ["VASP then ran HSE06 on four of the defect's structures and on the perfect cell, with the atoms held. Those are the states that were stable in r²SCAN or might become so, and the hybrid hasn't tested any other charge. The valence-band top is the perfect cell's highest level, moved by r²SCAN's step from its k-point to the true top, and the gap of 1.3 eV is HSE06's by our DFT code. These values leave out spin–orbit coupling, which narrows the ground state's gap by 0.04 eV.", "As the Fermi level rises through the gap, the defect's charge goes from +1 to −1. (+1/−1) lies 0.92 eV above the valence-band top and 0.35 eV below the conduction-band bottom. It takes more than one electron at once (negative U), and there the charge 0 lies 0.27 eV higher.", "Counting from the valence-band top, the study from r²SCAN's energies, in the same gap, has (+1/−1) at 0.82 eV.", "At a charge of +1, it has 1 Se at 1.51 Å. At a charge of −1, it has 3 Cu at 1.71 to 1.76 Å.", "In r²SCAN the lowest state at a charge of −1 came from the proton's own structure, and lies 0.31 eV below the best from the other starting structures."]}, "run_times": {"this_property": ["Our DFT code, r²SCAN single point (12 atoms, 36 k-points): 31 s on 4 vCPUs (Intel Xeon).", "Our DFT code, HSE06 single point with band energies (12 atoms, 64 k-points, bands at 3 k-points): 5.1 min on 16 vCPUs (Intel Xeon).", "Our DFT code, r²SCAN single point with band energies (12 atoms, 100 k-points, bands at 4 k-points): 23 s on 4 vCPUs (Intel Xeon).", "Our DFT code, r²SCAN DFPT Γ-point phonons, permittivity and Born charges with their ground state (12 atoms, 135 k-points, 600-point k-mesh for the density and further k-points of its own for the field's response): 11 min on 16 vCPUs (Intel Xeon).", "pydefect, finite-size charge corrections, 22 runs: 2 to 3 s each on 4 vCPUs, summing to 50 s.", "Its runs, timed or not, include those on the perfect crystal, and the semilocal search for the defect's structures."]}}